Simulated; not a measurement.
{"formula": "CuGa5Se8", "space_group": "P-42m", "property": "band gap", "method": {"name": "HSE06, without phonons or spin–orbit coupling, but for the values that name the coupling", "program": "dft", "known_error": "In our tests on 80 compounds of Cu or Ag, HSE06 missed the measured gap by 0.35 eV on average, and was usually too narrow."}, "values": {"band_gap_eV": 1.47, "gap_type": "indirect", "valence_top_at": "A", "conduction_bottom_at": "Γ", "least_direct_gap_eV": 1.57, "least_direct_gap_at": "Γ", "band_gap_with_spin_orbit_eV": 1.46}, "structure": {"cell": {"a": 5.467, "c": 11.195}, "sites": [["Cu", "1a", 0, 0, 0], ["Ga", "1b", 0.5, 0.5, 0.5], ["Ga", "4m", 0, 0.5, 0.2455], ["Se", "4n", 0.2351, 0.2351, 0.3837], ["Se", "4n", 0.2592, 0.2592, 0.8802]], "relaxed_in": "r²SCAN", "starting_structure": "a calculated one from the Materials Project"}, "ground_state": {"method": "r²SCAN", "program": "dft", "energy_above_hull_meV_per_atom": 2, "band_gap_eV": 0.8, "magnetic_order": "none"}, "notes_on_the_results": {"notes": ["The gap with spin–orbit coupling is HSE06's, less the 0.01 eV that the coupling takes from the gap in r²SCAN on this structure."]}, "run_times": {"this_property": ["HSE06 single point with band energies (14 atoms, 75 k-points, bands at 4 k-points): 89 s on 16 vCPUs (Intel Xeon).", "r²SCAN+SOC single point with band energies (14 atoms, 75 k-points, with a search for the band edges over many further k-points): 78 s on 16 vCPUs (AMD EPYC).", "Together these used 45 vCPU-minutes.", "Of these, the runs added for a study of the band edges with spin–orbit coupling (methods run: r²SCAN+SOC) used 21 vCPU-minutes.", "A calculation may also rest on runs that weren't added for it."]}}